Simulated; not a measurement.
{"formula": "AgCuVO4", "space_group": "Pnma", "property": "electronic permittivity and Born charges", "method": {"name": "HSE06 perturbation theory, with the ions held, on the structure from r²SCAN, in its magnetic order and averaged over that order's domains", "program": "dft", "known_error": "In our tests of HSE06 on 15 magnetic insulators, beside four in which it gave no value or didn't finish, the electronic permittivity was typically 6% from the measured one, and no crystal's mean error was much over 10%, except in two compounds of Eu, whose values were 20 and 51% too high."}, "notes": ["The indices and the reflectance, at normal incidence, hold well below the gap and above the vibrations, and the polarisability is by Clausius and Mossotti's relation. A single permittivity is a mean over directions, and the single index and the reflectance follow from the mean electronic permittivity. The principal indices are listed lowest first, and the birefringence is their spread.", "Tensors have x along a and y in the plane of a and b, and a Born tensor is that of the atom at its site's listed position, with a row for each direction of the field. An element's sites are numbered in the structure's order.", "The structure's stability wasn't tested in HSE06.", "The remaining notes are on the crystal's structure and ground state.", "r²SCAN binds monovalent Cu in oxides too weakly against divalent Cu and the metal, by about 0.1 eV for each Cu atom in our test against measurement. So it makes Cu₂O unstable against CuO and Cu, though the real one is stable.", "r²SCAN can choose the wrong magnetic order, or give one to a crystal that really has none."], "caution": "Some of these results are doubtful; see the notes after them.", "values": {"electronic_permittivity": 4.73, "refractive_index": 2.17, "principal_refractive_indices": [2.146, 2.179, 2.197], "birefringence": 0.052, "reflectance_below_the_gap": 0.137, "electronic_polarisability_Å3_per_formula_unit": 11.0, "electronic_permittivity_tensor": [[4.6, 0, 0], [0, 4.83, 0], [0, 0, 4.75]], "born_charges_e": [{"site": "Ag", "mean": 1.27, "tensor": [[1.1, 0, -0.06], [0, 1.36, 0], [-0.3, 0, 1.33]]}, {"site": "Cu", "mean": 2.45, "tensor": [[2.42, 0.67, 0.22], [-0.03, 2.34, -0.71], [0.13, 0.04, 2.6]]}, {"site": "V", "mean": 4.33, "tensor": [[4.37, 0, 0.2], [0, 4.15, 0], [-0.12, 0, 4.46]]}, {"site": "O1", "mean": -2.13, "tensor": [[-3.53, 0, -0.02], [0, -1.5, 0], [0.28, 0, -1.34]]}, {"site": "O2", "mean": -1.95, "tensor": [[-1.49, 0, -0.65], [0, -1.01, 0], [-0.73, 0, -3.36]]}, {"site": "O3", "mean": -1.98, "tensor": [[-1.44, -0.61, -0.57], [-0.83, -2.67, -1.13], [-0.58, -1.02, -1.84]]}]}, "structure": {"cell": {"a": 9.169, "b": 6.763, "c": 5.381}, "sites": [["Ag", "4c", 0.1385, 0.25, 0.4799], ["Cu", "4a", 0, 0, 0], ["V", "4c", 0.31, 0.25, 0.9369], ["O", "4c", 0.1132, 0.25, 0.9222], ["O", "4c", 0.3716, 0.25, 0.2305], ["O", "8d", 0.1247, 0.5483, 0.2792]], "relaxed_in": "r²SCAN", "starting_structure": "a calculated one from the Materials Project"}, "ground_state": {"method": "r²SCAN", "program": "dft", "energy_above_hull_meV_per_atom": 11, "magnetic_order": "antiferromagnetic"}, "notes_on_the_results": {"notes": ["Where the gap without exact exchange is narrow or closed, as it is here, HSE06's electronic permittivity can be far off.", "The remaining notes are on the crystal's structure and ground state.", "Without a U, the gap in r²SCAN of a compound with moments on an open d shell can be several times too narrow."]}, "run_times": {"this_property": ["HSE06 single point (56 atoms, 12 k-points, spin-polarised): 11 min on 16 vCPUs (AMD EPYC).", "HSE06 DFPT permittivity and Born charges with their ground state (56 atoms, 12 k-points, spin-polarised): 2.4 h on 32 vCPUs (AMD EPYC).", "Together these used 80 vCPU-hours."]}}